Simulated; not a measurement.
{"material": "amorphous Hf₆₀Zr₂₈Ti₁₂ oxide", "nominal_atomic_percent": {"Hf": 20.0, "O": 66.67, "Ti": 4.0, "Zr": 9.33}, "how_its_cells_were_made": "The learned potential PET-MAD-S 1.6 cooled 6 melts of about 100 atoms (starting temperature 4100 to 4400 K) at 91 to 98 K/ps, with its pressure corrected to DFT's, to 45% of their starting temperature, and then to 300 K in a few ps. VASP, in r²SCAN+rVV10 without spin, then relaxed each glass's atoms and volume at 0 K. Springs kept the hot anions from pairing. So fast a quench leaves more disorder than a real glass has, and the composition may really crystallise or unmix.", "cells": 6, "density": {"method": "The volume that VASP's r²SCAN+rVV10 gave after the learned potential's quench.", "known_error": "It was 4% from the measured density (root mean square) in 45 oxide glasses and dense films.", "g_per_cm3": 7.75}, "thermal_conductivity": {"method": "Calculated by the harmonic theory of Allen and Feldman, in r²SCAN+rVV10 without spin, by our plane-wave PAW DFT code. That relaxed each cell's atoms again at its volume, to 0.003 eV/Å, and found its force constants by perturbation theory, at 500 eV and Γ. They were interpolated to 4×4×4 wavevectors, with the long-ranged forces of the Born charges. A mode's diffusivity sums its couplings to the others by the heat flux, and we gave that sum's delta function a Gaussian's standard deviation of 1.1 to 1.2 meV, which is four spacings of the lower half of the modes. The modes have Bose–Einstein statistics, and the structure is frozen at every temperature. Anharmonicity, the long free paths of sound waves, any electrons' heat and a film's interfaces are left out.", "known_error": "It usually reads low, and it failed its check on films. For about 55 bulk oxide glasses at room temperature, it gave a median 0.8 of the measured value, and 0.65 to 1.1 for eight in ten. About a quarter of those were measured as diffusivities, which we multiplied by our own heat capacities. For 19 oxide and nitride films the median was 0.8 too, but that range was 0.5 to 1.6, and it predicted the changes between one laboratory's films no better than assuming none. In–Zn and In–Ga–Zn oxides read 0.45 to 0.75, and no oxide of Hf or Zr could be checked. Other temperatures are nearly unchecked, and the cold values can be much lower still, as Si₃N₄'s was at 100 K.", "numerical_tests": "In tests on three to fourteen oxide cells each, other k-points, a higher cutoff or HSE06 moved the value at 300 K by under 2%. Twice the atoms moved Al₂O₃'s by 2%, and SiO₂'s by −1 ± 8%. VASP's force constants, with our own sum, agreed within 3% in two cells.", "at_300_k_w_per_m_k": 0.901, "its_standard_error_over_the_cells": 0.01, "by_cell_at_300_k_w_per_m_k": {"1": 0.871, "2": 0.928, "3": 0.937, "4": 0.881, "5": 0.935, "6": 0.856}, "thermal_diffusivity_at_300_k_mm2_per_s": 0.351, "by_temperature_w_per_m_k": {"100 K": 0.421, "150 K": 0.598, "200 K": 0.733, "250 K": 0.831, "300 K": 0.901, "400 K": 0.989, "500 K": 1.04, "600 K": 1.07}}, "minimum_thermal_conductivity": {"method": "Cahill and Pohl's formula, for comparison, with the speeds of sound from Voigt's averages of VASP's r²SCAN+rVV10 elastic constants. For those a learned potential proposed how the ions follow a strain.", "known_error": "For about 75 oxides and nitrides, the value at 300 K was a median 1.0 times the measured one, and 0.7 to 1.6 for eight in ten. Such cells' Young's moduli average about a fifth under the measured ones, so the speeds are probably a tenth low.", "longitudinal_and_transverse_speeds_km_per_s": [5.21, 2.69], "at_300_k_w_per_m_k": 0.98, "at_high_temperature_w_per_m_k": 1.1}, "thermodynamics": {"method": "Our harmonic sums over the same r²SCAN+rVV10 modes of our DFT code, at constant volume.", "known_error": "They weren't checked against measurements. They leave out anharmonicity, expansion, the glass transition and the configurational entropy.", "heat_capacity_j_per_g_k": {"100 K": 0.133, "150 K": 0.203, "200 K": 0.259, "250 K": 0.3, "300 K": 0.331, "400 K": 0.369, "500 K": 0.391, "600 K": 0.405}, "vibrational_entropy_at_300_k_j_per_k_and_mole_of_atoms": 19.4, "zero_point_energy_mev_per_atom": 68.8}, "vibrations": {"method": "Our sums over the same harmonic r²SCAN+rVV10 modes and Allen–Feldman diffusivities of our DFT code, with the cells pooled. A participation ratio is 1 where all atoms share a mode's energy equally.", "known_error": "They weren't checked against measurements. In four cells of various glasses, VASP's wavenumbers agreed within about 5 cm⁻¹ (root mean square). So small a cell describes the lowest band poorly, and overstates a localised mode's participation ratio.", "columns": ["per cent of the modes", "their mean diffusivity in mm²/s", "per cent of the conductivity at 300 K", "their mean participation ratio at Γ", "per cent of the infrared intensity at Γ, by the Born charges of every cell"], "by_wavenumber_per_cm": {"0 to 50": [1.4, 0.951, 5.0, 0.15, 0.1], "50 to 100": [7.0, 0.495, 12.9, 0.23, 0.8], "100 to 150": [9.7, 0.399, 14.2, 0.25, 1.4], "150 to 200": [8.3, 0.363, 10.7, 0.34, 3.4], "200 to 250": [8.4, 0.3, 8.6, 0.37, 6.3], "250 to 300": [7.9, 0.298, 7.7, 0.39, 11.8], "300 to 350": [7.3, 0.326, 7.3, 0.39, 13.8], "350 to 400": [7.6, 0.324, 7.1, 0.39, 14.9], "400 to 450": [7.1, 0.337, 6.4, 0.36, 11.7], "450 to 500": [7.1, 0.316, 5.6, 0.34, 10.2], "500 to 550": [6.6, 0.287, 4.3, 0.32, 8.2], "550 to 600": [5.8, 0.288, 3.5, 0.31, 5.8], "600 to 650": [4.4, 0.29, 2.4, 0.29, 3.5], "650 to 700": [3.2, 0.299, 1.6, 0.3, 2.1], "700 to 750": [3.2, 0.272, 1.3, 0.25, 1.9], "750 to 800": [2.7, 0.201, 0.7, 0.16, 1.6], "800 to 850": [1.7, 0.151, 0.3, 0.1, 1.6], "850 to 900": [0.5, 0.111, 0.1, 0.05, 0.7], "900 to 950": [0.1, 0.166, 0.0, 0.02, 0.3]}}, "dielectric_response": {"method": "Perturbation theory in r²SCAN+rVV10 by our DFT code, on a shifted 2×2×2 mesh, with the ions' part from the harmonic modes at Γ. One soft mode can dominate that part in a cell, so these are medians over every cell.", "known_error": "These weren't themselves checked against measurements. In 356 oxide cells both constants were a median 2% above those of a method in VASP, whose static constant erred by about 25% against measured oxides. That one was 1.6 to 1.8 times too high for five of nine films with much La or Zr, and only 0.4 to 0.6 of the four highest measured constants, those of Nb₂O₅, SrTa₂O₆, LaLuO₃ and a bismuth borate.", "electronic_dielectric_constant": 4.67, "static_dielectric_constant": 21.7, "mean_born_charges_e": {"Hf": 5.09, "O": -2.52, "Ti": 4.67, "Zr": 5.14}}, "run_times": ["r²SCAN+rVV10 relaxation, perturbation theory with a field and Allen–Feldman sums in our DFT code, 6 runs (99 to 102 atoms): 705 to 981 s each on 16 vCPUs (AMD EPYC)."]}